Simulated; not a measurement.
{"formula": "C10H14B2Cl4N2O4Pt", "space_group": "P-1", "property": "electric field gradients and quadrupole couplings", "method": {"name": "r²SCAN+rVV10", "program": "dft", "known_error": "In our tests on 74 crystals, 83 quadrupole couplings of various elements lay typically 10% from the measured ones, and within 25% four times in five, though small ones can be far off."}, "notes": ["The gradients are for atoms at rest. Vzz is the tensor's principal value of largest size. A coupling is the size of eQVzz/h, for the isotope's tabulated quadrupole moment Q (Stone, IAEA, INDC(NDS)-0833, 2021). A site's number counts its element's sites in the structure's order.", "Spin–orbit coupling is left out, which can move the gradients at and beside Pt. In our tests it moved some heavy elements' by next to nothing, and Bi's in Bi₂Se₃ by over half.", "Our tests had no ²H, and no ¹⁴N in a molecule. Where water or a CH₃, NH₃ or NH₄ group turns, a measured coupling is an average, and can be far smaller.", "The remaining notes are on the crystal's structure and ground state.", "In a crystal of molecules, the gap in r²SCAN+rVV10 was typically 35 to 45% narrower than by G₀W₀ in our tests.", "With spin–orbit coupling a gap in r²SCAN+rVV10 is usually too narrow, so it needn't be nearer the real one than the gap without."], "caution": "Some of these results are doubtful; see the notes after them.", "values": {"sites": {"N": {"Vzz_1e21_V_per_m2": 1.64, "asymmetry": 0.26, "isotope": "14N", "quadrupole_coupling_size_MHz": 0.811, "highest_NQR_line_MHz": 0.66}, "H1": {"Vzz_1e21_V_per_m2": 3.84, "asymmetry": 0.07, "isotope": "2H", "quadrupole_coupling_size_MHz": 0.266, "highest_NQR_line_MHz": 0.204}, "H2": {"Vzz_1e21_V_per_m2": 2.74, "asymmetry": 0.07, "isotope": "2H", "quadrupole_coupling_size_MHz": 0.189, "highest_NQR_line_MHz": 0.145}, "H3": {"Vzz_1e21_V_per_m2": 3.78, "asymmetry": 0.05, "isotope": "2H", "quadrupole_coupling_size_MHz": 0.261, "highest_NQR_line_MHz": 0.199}, "H4": {"Vzz_1e21_V_per_m2": 2.84, "asymmetry": 0.05, "isotope": "2H", "quadrupole_coupling_size_MHz": 0.196, "highest_NQR_line_MHz": 0.15}, "H5": {"Vzz_1e21_V_per_m2": 2.7, "asymmetry": 0.07, "isotope": "2H", "quadrupole_coupling_size_MHz": 0.187, "highest_NQR_line_MHz": 0.143}, "H6": {"Vzz_1e21_V_per_m2": 2.84, "asymmetry": 0.15, "isotope": "2H", "quadrupole_coupling_size_MHz": 0.196, "highest_NQR_line_MHz": 0.155}, "H7": {"Vzz_1e21_V_per_m2": 2.73, "asymmetry": 0.02, "isotope": "2H", "quadrupole_coupling_size_MHz": 0.189, "highest_NQR_line_MHz": 0.143}, "Pt": {"Vzz_1e21_V_per_m2": null}, "B": {"Vzz_1e21_V_per_m2": 2.94, "asymmetry": 0.29, "isotope": "11B", "quadrupole_coupling_size_MHz": 2.89, "highest_NQR_line_MHz": 1.46}, "C1": {"Vzz_1e21_V_per_m2": -3.65, "asymmetry": 0.8}, "C2": {"Vzz_1e21_V_per_m2": 3.78, "asymmetry": 0.59}, "C3": {"Vzz_1e21_V_per_m2": 3.3, "asymmetry": 0.18}, "C4": {"Vzz_1e21_V_per_m2": -3.71, "asymmetry": 0.76}, "C5": {"Vzz_1e21_V_per_m2": 4.86, "asymmetry": 0.11}, "O1": {"Vzz_1e21_V_per_m2": 11.2, "asymmetry": 0.16, "isotope": "17O", "quadrupole_coupling_size_MHz": 6.95, "highest_NQR_line_MHz": 2.07}, "O2": {"Vzz_1e21_V_per_m2": 11.1, "asymmetry": 0.13, "isotope": "17O", "quadrupole_coupling_size_MHz": 6.85, "highest_NQR_line_MHz": 2.05}, "Cl1": {"Vzz_1e21_V_per_m2": 19.7, "asymmetry": 0.3, "Vzz_axis": "towards a neighbouring Pt", "isotope": "35Cl", "quadrupole_coupling_size_MHz": 39.0, "highest_NQR_line_MHz": 19.8}, "Cl2": {"Vzz_1e21_V_per_m2": 18.8, "asymmetry": 0.16, "Vzz_axis": "towards a neighbouring Pt", "isotope": "35Cl", "quadrupole_coupling_size_MHz": 37.2, "highest_NQR_line_MHz": 18.7}}}, "structure": {"cell": {"a": 6.846, "b": 7.847, "c": 8.264, "alpha": 70.7, "beta": 78.78, "gamma": 81.93}, "sites": [["N", "2i", 0.4266, 0.8, 0.3702], ["H", "2i", 0.0755, 0.6223, 0.1657], ["H", "2i", 0.1626, 0.6765, 0.4458], ["H", "2i", 0.1581, 0.3079, 0.039], ["H", "2i", 0.2086, 0.2295, 0.4064], ["H", "2i", 0.3067, 0.0798, 0.7027], ["H", "2i", 0.3912, 0.8579, 0.247], ["H", "2i", 0.4445, 0.4298, 0.1773], ["Pt", "1a", 0, 0, 0], ["B", "2i", 0.1854, 0.4784, 0.7963], ["C", "2i", 0.297, 0.6913, 0.4891], ["C", "2i", 0.3376, 0.6054, 0.656], ["C", "2i", 0.3493, 0.2527, 0.4333], ["C", "2i", 0.3995, 0.1696, 0.5966], ["C", "2i", 0.4815, 0.3646, 0.3067], ["O", "2i", 0.0158, 0.4567, 0.7448], ["O", "2i", 0.2404, 0.3999, 0.9552], ["Cl", "2i", 0.0302, 0.0698, 0.244], ["Cl", "2i", 0.3045, 0.8307, 0.0112]], "relaxed_in": "r²SCAN+rVV10", "starting_structure": "a measured one from the Crystallography Open Database"}, "ground_state": {"method": "r²SCAN+rVV10", "program": "dft", "energy_above_hull_meV_per_atom": 191, "magnetic_order": "none"}, "notes_on_the_results": {"notes": ["In 10²¹ V/m², Vzz comes out as −9.28 (asymmetry 0.03) at Pt. That isn't given as a value, since it's what is left of large parts that cancel, on which our codes have disagreed.", "By Löwdin's projections, Cl1's p orbital along the axis of Vzz holds 1.61 electrons, and the two across it 1.94 each on average; Cl2's p orbital along the axis of Vzz holds 1.61 electrons, and the two across it 1.93 each on average. These counts move charge from anions to cations, so they compare only between sites with like neighbours, and to about 0.03 electron. In our tests such counts followed large changes of a gradient, but not always those of about 10%.", "Where the asymmetry is near 1, Vzz's sign and axis say little.", "The remaining notes are on the crystal's structure and ground state.", "Its volume ends 5% smaller than in the measured structure from which it began. The calculation leaves out thermal and zero-point expansion."]}, "run_times": {"this_property": ["r²SCAN+rVV10 single point with electric field gradients (37 atoms, 100 k-points): 18 s on 16 vCPUs (AMD EPYC).", "r²SCAN+rVV10 single point (37 atoms, 100 k-points): 28 s on 16 vCPUs (AMD EPYC).", "Together these used 12 vCPU-minutes."]}}